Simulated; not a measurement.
{"formula": "Ta2Si", "space_group": "I4/mcm", "property": "surface energy and work function", "of": {"face": "(1 1 0)", "terminations": ["2 Ta, with Ta at 1.43 Å beneath it as cut", "Ta, with 2 Si at 0.75 Å beneath it as cut"]}, "method": {"name": "r²SCAN on a slab", "program": "dft", "known_error": "In our r²SCAN tests, work functions were 0.2 eV too low on average and up to 0.7 (37 faces of 16 crystals), and five elements' mean surface energies within 21% of measurement; compounds' are untested."}, "notes": ["The surface stress is rough: in our test on one face of a metal, it went from 0.8 to 1.9 N/m with the mesh and the thickness.", "The cut breaks 40.9 Ta–Ta (2.85 to 3.26 Å) and 18.2 Ta–Si (2.63 Å) bonds per nm², for the two new faces together.", "The slab's two sides differ, so its energy and stress are their means, and any pair of numbers is in the order of the terminations.", "The slab is bare and stoichiometric. A learned potential (PET-OMat) chose its cut and starting positions, from which r²SCAN relaxed it, with its middle held. A reconstruction may have been missed, and no other thickness was tried.", "The values leave out spin–orbit coupling."], "values": {"mean_surface_energy_J_per_m2": 3.06, "work_function_eV": [4.47, 4.01], "mean_tensile_surface_stress_averaged_over_directions_N_per_m": 1.4, "outer_atoms_move_out_from_slab_middle_A": [{"Ta": -0.15}, {"Ta": -0.37}]}, "structure": {"cell": {"a": 6.169, "c": 5.048}, "sites": [["Ta", "8h", 0.1636, 0.6636, 0], ["Si", "4a", 0, 0, 0.25]], "relaxed_in": "r²SCAN", "starting_structure": "a calculated one from the Materials Project", "slab": {"atoms": 24, "thickness_A": 17.4, "surface_cell": {"a": 5.04, "b": 5.04, "gamma": 119.9}}}, "ground_state": {"method": "r²SCAN", "program": "dft", "energy_above_hull_meV_per_atom": 0, "magnetic_order": "none"}, "notes_on_the_results": {"notes": ["The remaining notes are on the crystal's structure and ground state.", "Spin–orbit coupling takes the ground state's density of states at the Fermi level from 0.47 to 0.37 per eV per atom."]}, "run_times": {"this_property": ["The learned potential PET-OMat, first guess at the structure, which DFT may not use (6 atoms): 16 s on 4 vCPUs (AMD EPYC).", "The learned potential PET-OMat, screening and relaxations of candidate slabs, 4 runs (at most 112 atoms): from 25 s (1 face) to 1.7 min (13 faces) on 16 vCPUs, summing to 3.1 min.", "r²SCAN relaxation in a fixed cell, 5 runs (cell with vacuum): from 1.8 min (24 atoms, 64 k-points, 6 steps) to 9.8 min (60 atoms, 24 k-points, 7 steps) on 16 vCPUs, summing to 20 min.", "r²SCAN single point, 6 runs: from 23 s (24 atoms, 121 k-points, cell with vacuum) to 5.0 min (60 atoms, 55 k-points, cell with vacuum) on 16 vCPUs, summing to 9.7 min.", "r²SCAN single point, 3 runs (6 atoms): from 32 s (1,815 k-points) to 37 s (2,178 k-points) on 4 vCPUs (AMD EPYC), summing to 1.8 min.", "Together these used 9.0 vCPU-hours.", "These runs were for 5 cuts of its faces together."]}}